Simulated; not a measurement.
{"material": "Two layers of H-WTe₂, parallel", "series": ["Two layers of H-WTe₂, parallel: the biaxial strain changes", "Two layers of H-WTe₂, parallel: the vertical pressure changes", "One layer on H-WTe₂, parallel, on a common lattice: the upper layer changes", "H-WTe₂ on one layer, parallel, on a common lattice: the lower layer changes", "Bilayers of one compound, trigonal prismatic (H), in which one layer is the mirror image of the other: the compound changes"], "method": "Plane-wave PAW DFT in VASP, with static nuclei and a dipole correction, for a free-standing stack. It's relaxed in r²SCAN+rVV10 at 380 eV and 12×12 k-points, and again in each of rev-vdW-DF2, optB86b-vdW and LDA, on that method's own lattice. The lattice is the lone layer's. HSE06-D3(BJ) gives single points on the r²SCAN+rVV10 structures, at 350 eV and 9×9 k-points. Levels are generalised Kohn–Sham ones, on the mesh and the lines of symmetry, or for HSE06 on its mesh and at the main method's edges and valleys. Spin–orbit coupling is left out unless it's named, and starts with spin were tried in r²SCAN+rVV10. Each layer's type of structure is assumed, and it may never have been made in that form. The whole upper layer is shifted along the cell's long diagonal, and at each shift only its mean place in the plane is held. Each stacking keeps its symmetry, which in the hollows is threefold. Barriers and stresses are read from a Fourier series through those energies and slopes. Real bilayers switch by moving their walls, so the barrier gives no coercive field. The FFT grids are set by hand, so that compared runs share them, and VASP warns wherever one is under its accurate size.", "definitions": "In the eclipsed stacking the facing anions lie over each other, and the hollow ones are a third and two thirds of the cell's long diagonal from it. A stacking's letters are its planes' sites from the bottom, with capitals for the anions and a space between layers. Two layers are parallel if the sites run the same way from the first plane of each to its second. The binding energy is against the layers alone on the same lattice, per area of one interface, and a spacing is between the facing planes of atoms. The potential's step is the electrostatic potential in the vacuum above less that below, and so is positive where the dipole points up. An electron's vacuum level is that much higher below than above. The polarisation is the dipole per area, which is ε₀ times the step. The moved electrons are those that cross the middle of a gap as the layers are put together.", "known_errors": ["Against measurements, r²SCAN+rVV10's mean absolute error, as a share of their mean, is 16% for the steps of BN's and four dichalcogenides' parallel stacks of 2 to 6 layers (chiefly Wang et al., arXiv:2108.07659, and Cao et al., arXiv:2407.20303; 14 values, mostly too low; 18% in changes between like cases, with 13 of 16 the right way; mark met); 2.8% for a BN bilayer's steps up to 1.7 GPa (arXiv:2609.30491; 5 values, mostly too high; 13% in changes between like cases, with 10 of 10 the right way; mark met); 6% for the splittings at K between the layers of WSe₂ (2 values; 36% in changes between like cases, with 1 of 1 the right way; mark met); 7% for bilayers' shear modes (10 values, mostly too low; 29% in changes between like cases, with 4 of 4 the right way; mark met); 6% for their breathing modes (7 values, mostly too low; 48% in changes between like cases, with 5 of 5 the right way; mark met); 51% for a shear wall's width in WS₂ (Weston et al., arXiv:1911.12664, who don't define it; 1 value, too high; mark missed); 0.3% for hexagonal layers' lattice constants, against their bulk crystals' (11 values, mostly too high; 2.2% in changes between like cases, with 53 of 53 the right way; mark met); 1.6% for the distances between layers' middles, against their bulk crystals' (13 values, mostly too high; 3.4% in changes between like cases, with 67 of 67 the right way; mark met). The marks are our own, and were set beforehand.", "Barriers and binding energies weren't checked against measurements. In an early sample of these bilayers, the bridge's energy differs from the RPA's by 6% (40 cases, and 30% at worst) in r²SCAN+rVV10, and by 77% (40 cases, mostly above, and 124% at worst) in HSE06-D3(BJ). Neither the RPA nor HSE06-D3(BJ) has its own spacings, on which that energy depends steeply.", "The LDA has no long-range dispersion. Its binding energies in an early sample of bilayers differ from r²SCAN+rVV10's by 34% (144 cases, mostly below, and 50% at worst).", "In an early sample, Quantum ESPRESSO differs from VASP by 7% (47 cases, mostly below, and at worst −9.9 against +1.9 mV) in the step, and 11% (56 cases, mostly below, and 18% at worst) in the bridge's energy. Each such percentage is the sum of the differences' sizes over the sum of the values'. A later case can differ by more than the sample's worst.", "A Janus layer's own step differs between the codes through Quantum ESPRESSO's potentials, which were made for PBE. In one MoSSe layer its step is 11% under VASP's with PseudoDojo's and 5% over with SG15's, while harder potentials move VASP's by under 2%.", "Band edges and gaps weren't checked against measurements. These methods' gaps, HSE06's included, are usually under a free layer's quasiparticle gap."], "layers_from_the_bottom": [{"layer": "H-WTe₂", "structure": "trigonal prismatic (H)", "r²SCAN+rVV10": {"own_lattice_constant_A": 3.541, "strain_percent": 0.0, "size_of_its_own_step_V": 0.0}}], "symmetry": "The two hollow stackings are each other's mirror images, with the same energy and opposite dipoles. So only the first is listed, and the bridge and the eclipsed stacking have no vertical dipole.", "lattice_constant_A": {"r²SCAN+rVV10": 3.541, "rev-vdW-DF2": 3.531, "optB86b-vdW": 3.527, "LDA": 3.475}, "binding_energy_in_the_lower_hollow_meV_per_A2": {"r²SCAN+rVV10": 21.11, "LDA": 13.4}, "stackings": {"first hollow": {"sites": "AbA BcB", "spacing_A": {"r²SCAN+rVV10": 3.593, "rev-vdW-DF2": 3.463, "optB86b-vdW": 3.471, "LDA": 3.359}, "potential's_step_mV": {"r²SCAN+rVV10": -50.2, "rev-vdW-DF2": -56.3, "optB86b-vdW": -54.4, "LDA": -66.5, "HSE06-D3(BJ)": -48.7}, "upward_force_left_on_the_upper_layer_eV_per_A_per_cell": {"HSE06-D3(BJ)": -0.212}, "electrons_moved_up_1e12_per_cm2": {"r²SCAN+rVV10": [1.41]}, "rise_of_the_mean_potential_at_the_atoms_between_the_layers_mV": {"r²SCAN+rVV10": -48.5, "rev-vdW-DF2": -53.8, "rev-vdW-DF2 with spin–orbit coupling": -53.7, "optB86b-vdW": -51.8, "LDA": -62.7, "HSE06": -47.3}, "shear_mode_of_rigid_layers_per_cm": {"r²SCAN+rVV10": 12.7, "optB86b-vdW": 14.0, "LDA": 15.7}, "breathing_mode_of_rigid_layers_per_cm": {"r²SCAN+rVV10": 20.9, "rev-vdW-DF2": 22.0, "optB86b-vdW": 21.8, "LDA": 22.4}, "gap_eV": {"r²SCAN+rVV10": 1.121, "rev-vdW-DF2": 1.072, "rev-vdW-DF2 with spin–orbit coupling": 0.724, "optB86b-vdW": 1.084, "LDA": 1.075, "HSE06": 1.419}, "valence_and_conduction_edges_against_the_vacuum_above_eV": {"r²SCAN+rVV10": [-4.88, -3.759], "rev-vdW-DF2": [-4.908, -3.836], "rev-vdW-DF2 with spin–orbit coupling": [-4.635, -3.912], "optB86b-vdW": [-4.858, -3.774], "LDA": [-4.967, -3.892], "HSE06": [-4.995, -3.576]}, "their_places": {"r²SCAN+rVV10": ["K, with 1% and 99% on the layers from the bottom", "K, with 100% and 0% on the layers from the bottom"], "rev-vdW-DF2 with spin–orbit coupling": ["K, with 2% and 98% on the layers from the bottom", "0.60 of the way from Γ to K, with 63% and 37% on the layers from the bottom"], "HSE06": ["K, with 1% and 99% on the layers from the bottom", "K, with 100% and 0% on the layers from the bottom"]}, "splitting_of_the_top_two_filled_levels_at_K_meV": {"r²SCAN+rVV10": 61.0, "rev-vdW-DF2": 71.0, "rev-vdW-DF2 with spin–orbit coupling": 75.0, "optB86b-vdW": 68.0, "LDA": 87.0, "HSE06": 60.0}}, "bridge": {"sites": "midway between the hollows", "energy_over_the_first_hollow_meV_per_cell": {"r²SCAN+rVV10": 17.85, "LDA": 24.72, "HSE06-D3(BJ)": 42.31}, "spacing_A": {"r²SCAN+rVV10": 3.725, "LDA": 3.537}, "upward_force_left_on_the_upper_layer_eV_per_A_per_cell": {"HSE06-D3(BJ)": -0.193}}, "eclipsed": {"sites": "AbA AbA", "energy_over_the_first_hollow_meV_per_cell": {"r²SCAN+rVV10": 81.15, "LDA": 85.43, "HSE06-D3(BJ)": 182.57}, "spacing_A": {"r²SCAN+rVV10": 4.264, "rev-vdW-DF2": 4.175, "optB86b-vdW": 4.176, "LDA": 4.206}, "upward_force_left_on_the_upper_layer_eV_per_A_per_cell": {"HSE06-D3(BJ)": -0.144}}}, "sliding_between_the_hollows": {"change_in_the_step_from_the_first_to_the_second_mV": {"r²SCAN+rVV10": 100.4, "rev-vdW-DF2": 112.6, "optB86b-vdW": 108.8, "LDA": 133.0, "HSE06-D3(BJ)": 97.4}, "half_the_change_in_polarisation_pC_per_m": {"r²SCAN+rVV10": 0.445, "rev-vdW-DF2": 0.499, "optB86b-vdW": 0.482, "LDA": 0.589, "HSE06-D3(BJ)": 0.431}, "methods_agree_on_that_change's_sign": "yes", "barrier_from_the_lower_hollow_meV_per_cell": {"r²SCAN+rVV10": 17.85, "LDA": 24.72}, "barrier_from_the_lower_hollow_meV_per_A2": {"r²SCAN+rVV10": 1.644, "LDA": 2.365}, "largest_shear_stress_out_of_the_lower_hollow_MPa": {"r²SCAN+rVV10": 407.0, "LDA": 605.0}}, "lone_wall_between_opposite_domains": {"model": "These are worked out from each method's sliding curve and the layer's stiffness, by the continuum Frenkel–Kontorova model of two flat sheets that share the strain, and not from a cell with a wall in it. A shear wall runs along the slip, and a tensile one across it. The width is the slip over its steepest gradient.", "layer's_C11_and_C12_N_per_m": {"r²SCAN+rVV10": [98.0, 16.8], "rev-vdW-DF2": [94.0, 15.5], "optB86b-vdW": [94.8, 15.5], "LDA": [101.7, 15.6]}, "shear_wall's_energy_eV_per_nm": {"r²SCAN+rVV10": 0.883, "optB86b-vdW": 0.949, "LDA": 1.081}, "shear_wall's_width_nm": {"r²SCAN+rVV10": 4.01, "optB86b-vdW": 3.62, "LDA": 3.38}, "tensile_wall's_energy_eV_per_nm": {"r²SCAN+rVV10": 1.373, "optB86b-vdW": 1.468, "LDA": 1.661}, "tensile_wall's_width_nm": {"r²SCAN+rVV10": 6.23, "optB86b-vdW": 5.59, "LDA": 5.2}}, "r²SCAN+rVV10_along_the_long_diagonal": {"shift_from_the_eclipsed_stacking_A": [0.0, 1.022, 2.044, 2.555, 3.066], "energy_meV_per_cell": [81.15, 51.5, 0.0, 10.24, 17.85], "spacing_A": [4.264, 3.995, 3.593, 3.666, 3.725], "potential's_step_mV": [0.0, -8.1, -50.2, -31.8, 0.0]}, "r²SCAN+rVV10_structure_in_the_first_hollow": {"cell_A": [[3.0664, -1.7704, 0.0], [3.0664, 1.7704, 0.0], [0.0, 0.0, 25.0]], "fractional_positions": {"Te": "0.0000 0.0000 0.2841; 0.0000 0.0000 0.4282; 0.3333 0.3333 0.5719; 0.3333 0.3333 0.7159", "W": "0.3333 0.3333 0.3561; 0.6667 0.6667 0.6439"}}, "run_times": ["r²SCAN+rVV10 relaxation in VASP, 7 runs (3 to 6 atoms): 51 to 268 s each on 8 vCPUs (AMD EPYC, Intel Xeon).", "r²SCAN+rVV10 relaxation in VASP, 4 runs (6 atoms): 278 to 597 s each on 16 vCPUs (AMD EPYC).", "r²SCAN+rVV10 single point and bands in VASP (6 atoms): 129 s on 16 vCPUs (AMD EPYC).", "r²SCAN+rVV10 single points in VASP (6 atoms): 854 s on 8 vCPUs (AMD EPYC).", "rev-vdW-DF2 relaxation in VASP, 9 runs (3 to 6 atoms): 32 to 258 s each on 8 vCPUs (AMD EPYC, Intel Xeon).", "rev-vdW-DF2 single point and bands in VASP (6 atoms): 100 s on 8 vCPUs (AMD EPYC).", "rev-vdW-DF2 single point and bands with spin–orbit coupling in VASP (6 atoms): 347 s on 16 vCPUs (AMD EPYC).", "rev-vdW-DF2 single points in VASP (6 atoms): 238 s on 8 vCPUs (AMD EPYC).", "optB86b-vdW relaxation in VASP, 9 runs (3 to 6 atoms): 24 to 257 s each on 8 vCPUs (AMD EPYC, Intel Xeon).", "optB86b-vdW single point and bands in VASP (6 atoms): 107 s on 8 vCPUs (AMD EPYC).", "optB86b-vdW single points in VASP (6 atoms): 246 s on 8 vCPUs (AMD EPYC).", "LDA relaxation in VASP, 9 runs (3 to 6 atoms): 21 to 259 s each on 8 vCPUs (AMD EPYC, Intel Xeon).", "LDA single point and bands in VASP (6 atoms): 85 s on 8 vCPUs (Intel Xeon).", "LDA single points in VASP (6 atoms): 169 s on 8 vCPUs (Intel Xeon).", "HSE06-D3(BJ) single point in VASP, 3 runs (6 atoms): 594 to 1,646 s each on 32 vCPUs (AMD EPYC).", "r²SCAN+rVV10 single points with spin in VASP (6 atoms): 652 s on 8 vCPUs (AMD EPYC).", "r²SCAN+rVV10 single points of the layers, together and alone, in VASP (6 atoms): 225 s on 8 vCPUs (AMD EPYC)."]}